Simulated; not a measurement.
{"formula": "NbP4S10Cl5", "space_group": "P-1", "property": "refractive index and optical absorption", "method": {"name": "r²SCAN+rVV10 by independent particles, moved to HSE06's gap, without excitons, local fields, phonons or spin–orbit coupling", "program": "dft", "known_error": "In our tests on three crystals of molecules or rare-gas atoms the refractive index was 6 to 9% too high, partly because their relaxed cells are denser than the measured ones."}, "notes": ["The onsets rest on HSE06's gap, which is too narrow in such crystals, and leave out excitons, which lower a real edge and so take back much of that error, or reverse it. In our two tests, that gap lay 0.3 and 0.4 eV above the measured edge of absorption.", "Coordinates of k are in the reciprocal axes of the conventional cell."], "caution": "Some of these results are doubtful; see the notes after them.", "values": {"refractive_index_at_long_wavelengths": 2.31, "electronic_permittivity": 5.32, "refractive_index_at_589_nm": 2.54, "refractive_index_at_589_nm_by_polarisation": {"at 52° from c": 2.47, "at 51° from b": 2.55, "at 12° from a": 2.6}, "birefringence_at_long_wavelengths": 0.053, "birefringence_at_589_nm": 0.128, "abbe_number": null, "onset_of_direct_absorption_at_1_per_μm_eV": 2.11, "onset_above_band_gap_eV": 0.07, "onset_of_direct_absorption_at_10_per_μm_eV": 3.6, "direct_absorption_at_589_nm_per_μm": 0.98, "efficiency_of_an_ideal_solar_cell_0.5_μm_thick_by_direct_absorption_percent": 18.8}, "structure": {"cell": {"a": 9.532, "b": 10.846, "c": 11.414, "alpha": 71.39, "beta": 68.24, "gamma": 67.61}, "sites": [["Nb", "2i", 0.0467, 0.1334, 0.336], ["P", "2i", 0.0097, 0.3285, 0.7597], ["P", "2i", 0.3026, 0.0422, 0.8416], ["P", "2i", 0.3073, 0.3572, 0.8432], ["P", "2i", 0.3896, 0.2695, 0.5565], ["S", "2i", 0.0611, 0.1208, 0.8506], ["S", "2i", 0.0652, 0.4358, 0.8531], ["S", "2i", 0.1477, 0.3492, 0.5658], ["S", "2i", 0.2103, 0.5984, 0.2312], ["S", "2i", 0.349, 0.854, 0.9267], ["S", "2i", 0.3563, 0.15, 0.9352], ["S", "2i", 0.3548, 0.4549, 0.9299], ["S", "2i", 0.4402, 0.0619, 0.6476], ["S", "2i", 0.4453, 0.3765, 0.6495], ["S", "2i", 0.5119, 0.2886, 0.379], ["Cl", "2i", 0.0739, 0.7852, 0.8228], ["Cl", "2i", 0.1363, 0.7076, 0.5429], ["Cl", "2i", 0.1416, 0.013, 0.5379], ["Cl", "2i", 0.2173, 0.9408, 0.2561], ["Cl", "2i", 0.2321, 0.2435, 0.2585]], "relaxed_in": "r²SCAN+rVV10", "starting_structure": "a calculated one from the Materials Project"}, "ground_state": {"method": "r²SCAN+rVV10", "program": "dft", "energy_above_hull_meV_per_atom": 0, "magnetic_order": "none"}, "notes_on_the_results": {"notes": ["Every transition is moved up by 0.64 eV, which makes the least direct gap 2.06 eV, as in HSE06. That is also its band gap, to within 0.02 eV.", "The transition across r²SCAN+rVV10's least direct gap, at the zone-boundary point k = (0.5, 0, 0.5), is forbidden or nearly so: its Kane energy 2|p|²/m is under 0.01 eV. The first transition at that point whose mean Kane energy is 1 eV or more lies 1.99 eV higher.", "Some polarisation reaches 1 per μm at 2.08 eV, and at 2.24 eV all of them do, a spread of 0.16 eV. The first polarisation lies at 30° from c and the last at 27° from b, 68° apart.", "Up to 9 eV, the mean ε₂, smoothed by 0.1 eV, has 5 peaks, of which the lowest in energy and the most prominent are 0.76 at 2.5 eV, 7.2 at 4.7 eV, 6.6 at 6.8 eV and 5.3 at 7.7 eV.", "Light of 589 nm lies above the direct gap, so the index there is the real part of a complex one, which we haven't tested and which can change fast with the wavelength. The mean index rises by 0.0318 from 656 to 486 nm, for an Abbe number of 48.5, which doesn't count, since the crystal absorbs at or near those wavelengths.", "Sunlight (AM1.5G) offers 13.7 mA/cm² above the band gap of 2.04 eV, of which a film 500 nm thick on a mirror, with no reflection at its front, absorbs 11.8. With only the radiative loss of a perfect absorber with that gap, a film's efficiency would be 18.8%.", "The remaining notes are on the crystal's structure and ground state.", "In our tests on crystals of molecules, so narrow a gap in r²SCAN+rVV10 was typically 25 to 40% narrower than HSE06's."]}, "run_times": {"this_property": ["HSE06 single point with band energies (40 atoms, 4 k-points, bands at 8 k-points): 75 s on 32 vCPUs (Intel Xeon).", "r²SCAN+rVV10 single point with independent-particle optics (40 atoms, 3×3×3 k-mesh, 318 bands, k·p interpolation between the k-points): 1.9 min on 16 vCPUs (Intel Xeon).", "r²SCAN+rVV10 single point with independent-particle optics (40 atoms, 3×3×3 k-mesh, 1 k-point for the optics, 69 empty bands): 29 s on 16 vCPUs (AMD EPYC).", "Together these used 78 vCPU-minutes."]}}